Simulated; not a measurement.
{"formula": "Y5AgAl2", "space_group": "I4/mcm", "property": "plasma frequency and Fermi velocity", "method": {"name": "r²SCAN", "program": "The DFT code and BoltzTraP2 26.3.1", "known_error": "In our tests on 28 metals, its plasma frequencies missed the measured ones by 13% in the median and were mostly too high, most of all in the magnets Fe and FeSn, at 1.7 and 2.6 times the measured."}, "notes": ["BoltzTraP2 interpolated the bands from 851 irreducible k-points. The sums over the Fermi surface are at 300 K, without spin–orbit coupling. The plasma frequency is Drude's, unscreened. All electrons are taken to have one mean free path λ, which isn't calculated. Correlations that make electrons heavier are left out."], "structure": {"cell": {"a": 7.676, "c": 14.759}, "sites": [["Y", "4c", 0, 0, 0], ["Y", "16l", 0.1692, 0.6692, 0.1473], ["Ag", "4a", 0, 0, 0.25], ["Al", "8h", 0.3791, 0.8791, 0]], "relaxed_in": "r²SCAN", "starting_structure": "a calculated one from the Alexandria database"}, "values": {"plasma_frequency_eV": 1.45, "rms_fermi_velocity_1e5_m_per_s": 1.74, "resistivity_times_mean_free_path_1e-16_ohm_m2": 44.9, "lowest_plasma_frequency_eV": 1.39, "highest_plasma_frequency_eV": 1.48, "resistivity_times_mean_free_path_along_best_axis_1e-16_ohm_m2": 44.2, "resistivity_times_mean_free_path_along_worst_axis_1e-16_ohm_m2": 46.4}, "ground_state": {"method": "r²SCAN", "program": "dft", "energy_above_hull_meV_per_atom": 34, "magnetic_order": "none"}, "notes_on_the_results": {"notes": ["The plasma frequency is 1.48 eV in the ab plane and 1.39 along c, with a root mean square of 1.45. On their own k-mesh, these sums have 0.72 states per eV and atom at the Fermi level.", "The resistivity times λ is 44.2 × 10⁻¹⁶ Ω m² in the ab plane and 46.4 along c, with a harmonic mean of 44.9."]}, "run_times": {"this_property": ["r²SCAN single point with band energies, 9 runs (16 atoms, 5×5×5 k-mesh): from 6 s (bands at 27 k-points) to 43 s (bands at 320 k-points) on 16 vCPUs, summing to 3.3 min.", "BoltzTraP2, band interpolation and Boltzmann transport, 5 runs (16 atoms, 12 bands): from 3 s (27 irreducible k-points) to 10 s (851 irreducible k-points) on 4 vCPUs (Intel Xeon), summing to 30 s.", "Together these used 55 vCPU-minutes."]}}